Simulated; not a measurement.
{"formula": "LaMnFeSi2", "space_group": "I-4m2", "property": "magnetic ground state among collinear orders", "method": {"name": "r²SCAN", "program": "dft", "known_error": "On metals of V to Ni other than oxides and halides in our tests, it told rightly whether a magnet has a net moment or is an antiferromagnet in 82 of 96, made strong magnets' net moments 14% too large on average, and gave moments to 13 of 22 that have no magnetic order. Its competing phases and elements may have used any of our builds. Put on one zero, their energies agreed within 0.13 meV per atom in nine of ten, but about one magnetic run in fifty ended in another state."}, "notes": ["The moments are spins alone, and a site's is that within a sphere whose radius is about 0.4 of its atom's shortest bond.", "r²SCAN puts the magnetic metals Cr, Fe and Co too low in energy beside many of their compounds, so one that has been made can seem unstable, most of all where that element is among its competing phases.", "Plain r²SCAN's moments in the antiferromagnetic metals that we tested were about right where the measured ones are large, but 1 to 2 μB too high where those are about 2 μB or less. Plain r²SCAN also gives moments, small or large, to many metals that have no magnetic order."], "caution": "Some of these results are doubtful; see the notes after them.", "structure": {"cell": {"a": 4.101, "c": 10.52}, "sites": [["La", "2a", 0, 0, 0], ["Mn", "2c", 0, 0.5, 0.25], ["Fe", "2d", 0, 0.5, 0.75], ["Si", "4e", 0, 0, 0.3786]], "relaxed_in": "r²SCAN", "starting_structure": "a calculated one from the Materials Project"}, "values": {"magnetic_order": "antiferromagnetic", "kind_of_order_is_decided_in_this_method": true, "net_moment_μB_per_formula_unit": 0.0, "site_moments_μB": {"Mn": [3.31, -3.31], "Fe": [2.59, -2.59], "Si": [0.05, -0.05, 0.01, -0.01]}, "list_of_orders": [{"order": "the ground state's order (spins opposed in half of the Fe–Mn pairs at 2.90 Å, half of the Mn–Mn pairs at 4.10 Å and half of the Fe–Mn pairs at 5.26 Å)", "energy_meV_per_magnetic_atom": -77}, {"order": "spins opposed in all of the Fe–Mn pairs at 2.90 Å, none of the Mn–Mn pairs at 4.10 Å and none of the Fe–Mn pairs at 5.26 Å", "energy_meV_per_magnetic_atom": -47}, {"order": "Fe opposed to Mn (spins opposed in all of the Fe–Mn pairs at 2.90 Å, none of the Mn–Mn pairs at 4.10 Å and all of the Fe–Mn pairs at 5.26 Å)", "energy_meV_per_magnetic_atom": -27}, {"order": "parallel spins", "energy_meV_per_magnetic_atom": 0}]}, "ground_state": {"method": "r²SCAN", "program": "dft", "energy_above_hull_meV_per_atom": 24}, "notes_on_the_results": {"notes": ["By their coarse meshes of k-points, the list's energies can be several meV off.", "Spins are opposed in half of the Fe–Mn pairs at 2.90 Å and in half of the Fe–Fe pairs at 4.10 Å. The spins form (101) layers 1.9 Å apart, two up and two down.", "This is the lowest state found from 22 collinear starts. The list's distances and energies, per Mn or Fe atom, are from rougher runs with fewer k-points, on one structure close to the final one. With the two compared states relaxed and with the full k-points, this state lies 80 meV per Mn or Fe atom below parallel spins. The list leaves out further states, from −36 up.", "In its magnetic order, a distortion strains the crystal by up to 0.9% and shifts atoms by up to 0.05 Å, which is averaged out in the structure that is given."]}}